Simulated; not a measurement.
{"material": "amorphous Ta₅₁Cu₂₇N₂₂", "nominal_atomic_percent": {"Cu": 27.0, "N": 22.0, "Ta": 51.0}, "how_its_cells_were_made": "The learned potential PET-MAD-S 1.6 cooled 6 melts of about 100 atoms (starting temperature 3800 to 4300 K) at 84 to 95 K/ps, with its pressure corrected to DFT's, to 45% of their starting temperature, and then to 300 K in a few ps. VASP, in r²SCAN at one k-point, without spin, then relaxed each glass's atoms and volume at 0 K. Springs keep nitrogen atoms from pairing while a cell is hot, so a real melt might lose that nitrogen as gas. So fast a quench leaves more disorder than a real glass has, and the composition may really crystallise or unmix.", "cell": "Number 4 of 6. One cell's values scatter about the glass's.", "atoms_in_the_cell": {"Cu": 27, "N": 22, "Ta": 51}, "structure": {"method": "A learned potential's quench, relaxed in r²SCAN by VASP.", "cubic_cell_side_angstrom": 11.103, "positions_angstrom": {"Cu": [[8.27, 3.7, 8.65], [1.5, 9.94, 4.01], [10.95, 1.55, 0.28], [9.82, 5.31, 7.51], [4.8, 4.29, 3.38], [10.31, 7.78, 9.2], [10.7, 3.31, 5.62], [9.94, 5.44, 5.01], [6.52, 2.83, 2.26], [4.57, 1.82, 3.63], [10.91, 7.35, 6.73], [4.64, 1.13, 10.68], [6.39, 2.84, 4.86], [0.35, 4.23, 3.54], [2.17, 1.06, 0.08], [2.69, 3.43, 4.03], [2.29, 0.19, 6.12], [9.58, 5.84, 2.54], [1.54, 2.47, 2.06], [0.09, 1.66, 3.8], [2.39, 1.05, 3.95], [0.74, 10.97, 2.0], [7.89, 4.64, 1.29], [9.99, 2.66, 7.66], [0.57, 9.66, 6.42], [11.05, 0.93, 6.25], [8.56, 2.45, 0.78]], "N": [[1.65, 6.66, 7.2], [10.11, 10.78, 9.33], [5.1, 8.21, 7.36], [1.99, 10.45, 9.06], [9.61, 7.38, 0.06], [5.62, 10.19, 2.53], [6.74, 9.09, 0.12], [11.02, 4.82, 10.41], [3.84, 6.88, 1.53], [1.68, 3.0, 8.72], [9.55, 8.47, 3.72], [5.65, 8.38, 4.76], [8.84, 1.07, 3.95], [3.76, 6.34, 5.65], [1.97, 8.32, 10.81], [3.42, 4.6, 0.25], [8.24, 9.97, 5.43], [4.09, 2.68, 7.27], [7.39, 9.3, 8.41], [2.28, 6.97, 3.5], [6.31, 7.08, 2.44], [7.34, 6.75, 9.79]], "Ta": [[3.32, 1.18, 8.58], [8.81, 7.69, 5.42], [2.31, 5.34, 2.06], [2.27, 7.94, 5.51], [7.33, 8.77, 3.41], [9.96, 10.37, 4.4], [7.09, 5.52, 3.7], [6.26, 0.02, 8.8], [6.15, 2.55, 7.77], [3.58, 11.03, 1.88], [6.82, 0.44, 3.7], [8.86, 3.15, 3.69], [8.77, 1.26, 9.63], [8.29, 1.19, 6.12], [6.57, 0.03, 0.8], [3.89, 3.94, 9.28], [3.34, 6.6, 10.55], [6.45, 2.97, 10.56], [8.58, 9.66, 10.36], [1.07, 5.16, 8.52], [10.03, 8.69, 1.74], [3.51, 9.85, 10.4], [6.14, 5.34, 8.8], [4.05, 2.86, 1.24], [0.5, 9.99, 10.63], [0.25, 7.24, 3.74], [9.19, 0.4, 1.91], [6.49, 9.53, 6.37], [7.74, 4.51, 6.24], [1.64, 3.62, 10.76], [2.21, 8.41, 1.88], [3.74, 9.67, 7.54], [0.51, 6.72, 0.16], [10.53, 3.94, 1.17], [2.02, 2.85, 6.7], [4.4, 6.95, 3.68], [1.65, 8.21, 8.65], [3.76, 6.65, 7.76], [4.31, 9.86, 4.32], [5.35, 5.38, 1.04], [7.64, 7.28, 0.8], [6.08, 6.79, 6.08], [4.93, 0.83, 6.11], [9.28, 9.98, 7.53], [8.14, 7.3, 7.99], [4.55, 4.35, 6.08], [5.11, 8.54, 1.34], [1.74, 5.28, 5.6], [5.77, 8.19, 9.49], [0.58, 1.05, 8.79], [9.08, 5.48, 10.21]]}}, "density": {"method": "The volume that VASP's r²SCAN gave after the learned potential's quench.", "known_error": "Against 31 measured amorphous metals it was 3% high on average, and its root-mean-square error in a change was 9%.", "g_per_cm3": 13.7}, "resistivity": {"method": "Calculated by the Kubo–Greenwood formula, in r²SCAN without spin, by our plane-wave PAW DFT code, at 500 eV on a shifted 3×3×3 mesh. The formula's delta function is broadened to a half-width of 0.1 eV at 1/e of its height. The conductivity is averaged over the axes. The structure is VASP's relaxed one, with no thermal motion, so the temperature enters only by the Fermi function. Spin–orbit coupling, localisation beyond the cell, and a real sample's impurities, voids and surfaces are left out.", "known_error": "It narrowly missed our bar on 93 measured amorphous metals with under 40% of Mn, Fe and Co. It was about 10% low on average, and the root-mean-square error of the logarithm was 26% (32% among films), against 53% for one constant. By a split made afterwards, the 71 that are based on transition metals give 21% against 28%, with 83% of clearly different pairs in the right order, where our bar is 85%. All ten that measure over 300 µΩ cm came out at 0.4 to 0.7 of that. Only one of the 93 held nitrogen, and none was a boride or phosphide of an early transition metal.", "cautions": ["Some of these results are doubtful; see the notes after them."], "at_300_k_microohm_cm": 209.0, "at_other_broadenings_microohm_cm": {"0.05 eV": 227.0, "0.2 eV": 204.0, "0.4 eV": 195.0}, "notes_on_the_results": {"cautions": ["In this cell, the program found no broadening at which the conductivity is level at 300 K.", "The ten checked alloys that were calculated at over 200 µΩ cm came out at 0.5 to 1.4 of their measured values, and mostly too low."]}}, "density_of_states": {"method": "Our sums over the same levels, in r²SCAN without spin, by our plane-wave PAW DFT code, each broadened by exp(−x²/s²) with s = 0.15 eV, and counting both spins.", "known_error": "It wasn't checked against measurements. A measured Sommerfeld coefficient is larger than the bare one, by the electrons' coupling to vibrations and spins.", "at_the_fermi_level_per_ev_and_atom": 0.44}, "run_times": ["r²SCAN ground state and Kubo–Greenwood sums in our DFT code (100 atoms): 243 s on 16 vCPUs (AMD EPYC)."]}